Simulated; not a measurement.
{"formula": "Sr3ZnNiO6", "space_group": "R-3c", "property": "lattice thermal conductivity", "of": {"temperature_K": 600}, "method": {"name": "the phonons' Boltzmann equation with three-phonon, four-phonon and isotope scattering, and wave-like tunnelling between branches, on forces from r²SCAN+U", "program": "The DFT code, phono3py 4.13 and FourPhonon 1.3, with our own scripts for the force constants", "known_error": "In our test of r²SCAN near 300 K on 7 crystals with such strongly damped phonons, it was typically a factor of 1.4 from the measured value, and mostly too low."}, "notes": ["The crystal is taken as perfectly ordered, and any mixing of its elements on one kind of site, as in a solid solution, would usually lower the conductivity, and greatly if their masses differ widely.", "The conductivity is a mean over directions, for the perfect lattice as it is at 0 K, whether or not that survives to this temperature.", "The force constants were fitted to the forces in 64 randomly displaced supercells, with Born charges found by perturbation theory with r²SCAN+U.", "The strongest bonds set the cubic forces' share, which says little of a loosely held atom.", "The carriers' medians are weighted by the heat that each mode carries, and that of the free path needn't be the product of the other two. These medians follow whichever modes still carry the heat, so more scattering can raise them.", "Branches are counted from the lowest at each wavevector.", "The phonons' mesh has 375 wavevectors, and a listed mode's share of the heat is that of all its equivalent wavevectors together. The modes nearest Γ also stand for the longer waves that the mesh misses, so their shares, and those of the lowest frequencies, depend on the mesh.", "Tunnelling between branches is in the conductivity, and is left out of the shares of the heat and of the medians.", "Wavevectors q are in the reciprocal axes of the conventional cell.", "The remaining notes are on the crystal's structure and ground state.", "In a compound of low-spin Fe, Co or Ni without moments, the gap in r²SCAN+U can be too wide as well as too narrow."], "caution": "Some of these results are doubtful; see the notes after them.", "values": {"conductivity_W_per_m_K": 2.4, "conductivity_by_axis_W_per_m_K": {"a": 2.2, "b": 2.2, "c": 3.0}, "isotopically_pure_conductivity_W_per_m_K": 2.4, "conductivity_in_100_nm_grains_W_per_m_K": 2.1, "conductivity_by_axis_within_one_100_nm_grain_W_per_m_K": {"a": 1.8, "b": 1.8, "c": 2.6}, "frequency_below_which_heat_is_carried_in_100_nm_grains_cm-1": {"50%": 74, "90%": 290}, "percent_of_heat_by_the_lowest_three_branches_in_100_nm_grains": 70, "lattice_thermal_diffusivity_mm2_per_s": 0.8, "isochoric_heat_capacity_MJ_per_m3_K": 3.06, "heat_carriers": {"median_free_path_nm": 12, "median_speed_km_per_s": 3.2, "median_lifetime_ps": 3.4, "percent_of_heat_capacity_that_carries_half_the_heat": 0.64}, "frequency_below_which_heat_is_carried_cm-1": {"50%": 60, "90%": 246}, "percent_of_heat_by_frequency_cm-1": {"0 to 50": 27, "50 to 100": 48, "100 to 150": 7, "150 to 200": 6, "200 to 250": 2, "250 to 300": 2, "300 to 350": 1, "350 to 400": 1, "400 to 450": 1, "450 to 500": 0, "over 500": 5}, "percent_of_heat_by_branch": {"1": 18, "2": 30, "3": 28, "4": 2, "5": 1, "6": 0, "7 to 66": 22}, "modes_that_carry_the_most_heat": [{"branch": 3, "at": "q = (1/5, 0, 0)", "equivalent_wavevectors": 6, "frequency_cm-1": 50, "speed_km_per_s": 6.1, "lifetime_ps": 9.5, "percent_of_heat": 8.7}, {"branch": 2, "at": "q = (1/5, 0, 0)", "equivalent_wavevectors": 6, "frequency_cm-1": 29, "speed_km_per_s": 3.5, "lifetime_ps": 16, "percent_of_heat": 4.7}, {"branch": 2, "at": "q = (1/5, 0, 1/5)", "equivalent_wavevectors": 6, "frequency_cm-1": 40, "speed_km_per_s": 3.9, "lifetime_ps": 13, "percent_of_heat": 3.9}, {"branch": 3, "at": "q = (0, 0, 1/5)", "equivalent_wavevectors": 2, "frequency_cm-1": 42, "speed_km_per_s": 6.7, "lifetime_ps": 14, "percent_of_heat": 3.8}, {"branch": 2, "at": "q = (0, 1/5, 1/5)", "equivalent_wavevectors": 6, "frequency_cm-1": 40, "speed_km_per_s": 3.8, "lifetime_ps": 12, "percent_of_heat": 3.5}, {"branch": 3, "at": "q = (0, 1/5, 1/5)", "equivalent_wavevectors": 6, "frequency_cm-1": 60, "speed_km_per_s": 5.7, "lifetime_ps": 4.2, "percent_of_heat": 2.6}, {"branch": 3, "at": "q = (1/5, 0, 1/5)", "equivalent_wavevectors": 6, "frequency_cm-1": 60, "speed_km_per_s": 5.6, "lifetime_ps": 4.2, "percent_of_heat": 2.6}, {"branch": 1, "at": "q = (1/5, 0, 1/5)", "equivalent_wavevectors": 6, "frequency_cm-1": 34, "speed_km_per_s": 3.4, "lifetime_ps": 9.2, "percent_of_heat": 2.0}], "heat_capacity_weighted_anharmonic_linewidth_percent_of_frequency": 5.4, "cubic_forces_at_classical_thermal_displacements_percent_of_harmonic": 20, "four_phonon_percent_of_heat_carrying_phonons_scattering": 13, "tunnelling_percent_of_conductivity": 24}, "structure": {"cell": {"a": 9.498, "c": 10.833}, "sites": [["Sr", "18e", 0.3652, 0, 0.25], ["Zn", "6a", 0, 0, 0.25], ["Ni", "6b", 0, 0, 0], ["O", "36f", 0.0196, 0.1675, 0.3926]], "relaxed_in": "r²SCAN+U (U = 2.4 eV on Ni)", "starting_structure": "a guess, made by putting other elements into another crystal's structure, and relaxing or resizing it with learned potentials"}, "ground_state": {"method": "r²SCAN+U", "program": "dft", "energy_above_hull_meV_per_atom": 0, "magnetic_order": "none"}, "notes_on_the_results": {"notes": ["The conductivity would be 12% higher without four-phonon scattering, and unchanged in the relaxation-time approximation.", "Our own correction for the longest sound waves, which phono3py's mesh samples poorly, gives 12% of the conductivity.", "The grains' walls are taken to scatter every phonon. The conductivity in grains includes 0.58 W/(m K) of tunnelling, which was calculated again with the walls' scattering added to the modes' widths. The values by axis within one grain include tunnelling.", "Tunnelling isn't calculated again for the mean values without four-phonon scattering and with one isotope of each element, but is held at 0.58 W/(m K).", "By the fitted force constants, the lowest optical mode at Γ is 116 cm⁻¹, moving the atoms mostly perpendicular to c, with 58% of its kinetic energy on Zn and 39% on Sr; and the lowest mode of the waves that double the cell, at q = (0, 1/2, 1), is 77 cm⁻¹, moving the atoms mostly along c, with 79% of its kinetic energy on Sr and 21% on O. A mode can be low because its atoms are heavy, so these shares needn't show which atom is held most loosely.", "At 600 K its phonons are strongly damped. Heat then also shifts their frequencies, which is left out, and can change the value by a third or more.", "A separate calculation of its harmonic spectrum, by frozen waves, found no imaginary mode at its own wavevectors."]}, "run_times": {"this_property": ["Drawing of randomly displaced supercells: 2 s on 4 vCPUs (AMD EPYC).", "r²SCAN+U single point, 68 runs: from 11 s (88 atoms, 4 k-points) to 48 s (110 atoms, 12 k-points) on 16 vCPUs (AMD EPYC), summing to 27 min.", "r²SCAN+U DFPT permittivity and Born charges with their ground state (22 atoms, 54 k-points, further k-points of its own for the field's response): 25 s on 16 vCPUs (AMD EPYC).", "phono3py and FourPhonon, phonon Boltzmann transport with three-phonon scattering and randomly sampled four-phonon processes, after a fit of force constants to given forces (22 atoms, 375 three-phonon q-points): 6.7 min on 16 vCPUs (AMD EPYC).", "Together these used 9.1 vCPU-hours."]}}